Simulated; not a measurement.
{"formula": "Li4MnSn2Se7", "space_group": "Cc", "property": "magnetic ground state among collinear orders", "method": {"name": "r²SCAN+rVV10", "program": "dft", "known_error": "On insulators without a U in our tests, it told rightly whether a magnet has a net moment or is an antiferromagnet in 124 of 135, missed measured ordered moments by 0.4 μB on average, and gave an order to 9 of 22 that really have none. Its competing phases and elements may have used any of our builds. Put on one zero, their energies agreed within 0.13 meV per atom in nine of ten, but about one magnetic run in fifty ended in another state."}, "notes": ["The moments are spins alone, and a site's is that within a sphere whose radius is about 0.4 of its atom's shortest bond.", "The values with spin–orbit coupling rest on a further run, with no atom moved and the spins started along c. All the others leave it out.", "Without a U, the gap in r²SCAN+rVV10 of a compound with moments on an open d shell can be several times too narrow."], "caution": "Some of these results are doubtful; see the notes after them.", "structure": {"cell": {"a": 18.19, "b": 7.215, "c": 10.738, "beta": 93.21}, "sites": [["Li", "4a", 0, 0.1576, 0], ["Li", "4a", 0.0726, 0.3174, 0.3634], ["Li", "4a", 0.2132, 0.3273, 0.0775], ["Li", "4a", 0.3567, 0.3279, 0.7816], ["Mn", "4a", 0.2854, 0.1496, 0.4251], ["Sn", "4a", 0.1443, 0.1543, 0.7041], ["Sn", "4a", 0.4276, 0.1701, 0.1361], ["Se", "4a", 0.0384, 0.3391, 0.8015], ["Se", "4a", 0.1043, 0.1705, 0.1627], ["Se", "4a", 0.1825, 0.3374, 0.5169], ["Se", "4a", 0.2469, 0.1794, 0.8741], ["Se", "4a", 0.3225, 0.3326, 0.2362], ["Se", "4a", 0.3934, 0.1622, 0.5852], ["Se", "4a", 0.4621, 0.3345, 0.9446]], "relaxed_in": "r²SCAN+rVV10", "starting_structure": "a calculated one from the Materials Project"}, "values": {"magnetic_order": "antiferromagnetic", "kind_of_order_is_decided_in_this_method": true, "net_moment_μB_per_formula_unit": 0.0, "site_moments_μB": {"Mn": [4.29, -4.29]}, "with_spin_orbit": {"sizes_of_spin_moments_μB": {"Mn": 4.29}}, "without_it_on_the_same_k_points": {"sizes_of_spin_moments_μB": {"Mn": 4.29}}, "list_of_orders": [{"order": "the ground state's order (spins opposed in all of the Mn–Mn pairs at 5.79 Å, none at 7.21 Å and none at 9.78 Å)", "energy_meV_per_magnetic_atom": -1.7}, {"order": "spins opposed in all of the Mn–Mn pairs at 5.79 Å, none at 7.21 Å and all at 9.78 Å", "energy_meV_per_magnetic_atom": -1.4}, {"order": "spins opposed in all of the Mn–Mn pairs at 5.79 Å, all at 7.21 Å and half at 9.78 Å", "energy_meV_per_magnetic_atom": -1.3}, {"order": "spins opposed in half of the Mn–Mn pairs at 5.79 Å, none at 7.21 Å and all at 9.78 Å", "energy_meV_per_magnetic_atom": -1.3}, {"order": "parallel spins", "energy_meV_per_magnetic_atom": 0}]}, "ground_state": {"method": "r²SCAN+rVV10", "program": "dft", "energy_above_hull_meV_per_atom": 0}, "notes_on_the_results": {"notes": ["By their coarse meshes of k-points, the list's energies can be several meV off.", "Spins are opposed in all of the Mn–Mn pairs at 5.79 Å and in none at 7.21 Å. The spins form alternating (001) layers, 5.4 Å apart.", "This is the lowest state found from eight collinear starts. The list's distances and energies, per Mn, are from rougher runs with fewer k-points, on the structure relaxed from parallel spins. With the full k-points, and relaxed only where that promised a gain, this state lies 1.7 meV per Mn below parallel spins. Relaxing this order promised next to no gain, so its structure is the one to which the parallel start relaxed. The list leaves out further states, from −1.0 up."]}}